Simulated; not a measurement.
{"formula": "Ca2Co2Rh2IrB4", "space_group": "Fmmm", "property": "Bader charges", "method": {"name": "r²SCAN, with Bader's analysis of the density", "program": "our DFT code", "known_error": "In our tests on over 100 crystals, our DFT code's and VASP's mean charges of an element differed by 0.01 e in the median, and by about 0.3 e at most, in perchlorates, where our DFT code's match a calculation with all the electrons."}, "notes": ["A Bader charge is not an oxidation state: in a salt it's usually smaller, and in an alloy it also counts how the atoms share the space.", "Our own script averages the atoms' charges, and gives any maximum of the density on a bond between two like atoms of a non-metal or metalloid to those atoms.", "Electrons between the atoms, as in an electride, count as an atom's unless the density has a maximum there.", "The values leave out spin–orbit coupling.", "The remaining notes are on the crystal's structure and ground state.", "r²SCAN puts the magnetic metals Cr, Fe and Co too low in energy beside many of their compounds, so one that has been made can seem unstable, most of all where that element is among its competing phases."], "structure": {"cell": {"a": 5.343, "b": 9.719, "c": 10.931}, "sites": [["Ca", "8i", 0, 0, 0.3561], ["Co", "8e", 0.25, 0.25, 0], ["Rh", "8f", 0.25, 0.25, 0.25], ["Ir", "4a", 0, 0, 0], ["B", "16m", 0, 0.1685, 0.1227]], "relaxed_in": "r²SCAN", "starting_structure": "a calculated one from the Open Quantum Materials Database"}, "values": {"mean_charges_e": {"Ca": 1.41, "Co": 0.0, "Rh": -0.6, "Ir": -1.03, "B": -0.15}, "mean_basin_volumes_Å3": {"Ca": 12.7, "Co": 12.4, "Rh": 17.3, "Ir": 22.0, "B": 8.8}}, "ground_state": {"method": "r²SCAN", "program": "our DFT code", "energy_above_hull_meV_per_atom": 41, "magnetic_order": "none"}, "run_times": {"this_property": ["Our DFT code, r²SCAN single point with Bader charges (11 atoms, 9×9×9 k-mesh): 16 s on 16 vCPUs (AMD EPYC)."]}}